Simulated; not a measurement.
{"formula": "Au4In3Sb", "space_group": "Pmm2", "property": "Mössbauer parameters", "of": {"nucleus": "121Sb"}, "method": {"name": "r²SCAN", "program": "dft", "known_error": "In our tests its isomer shifts missed 16 measured ones by 0.5 mm/s on average, and its quadrupole couplings missed 83 measured ones of various elements, three of them Sb's, by 10% in the median."}, "notes": ["The parameters are for atoms at rest. Velocities are for the γ ray of 37.13 keV. The coupling is eQVzz, for the ground level's tabulated quadrupole moment Q of −543 mb (Stone, IAEA, INDC(NDS)-0833, 2021).", "The isomer shift is against InSb, from the density at the nucleus by a straight line that is fitted to the measured shifts of 16 sites. In our tests that line put InSb itself at +0.47 mm/s, and not at zero. How well it ranks similar crystals hasn't been tested.", "Spin–orbit coupling is left out, which can move the gradients at and beside Au, In and Sb. In our tests it moved some heavy elements' by next to nothing, and Bi's in Bi₂Se₃ by over half."], "caution": "Some of these results are doubtful; see the notes after them.", "values": {"sites": {"Sb": {"isomer_shift_mm_per_s": -2.53, "quadrupole_coupling_mm_per_s": 2.16, "Vzz_1e21_V_per_m2": -4.94, "asymmetry": 0.69, "Vzz_axis": "along b"}}}, "structure": {"cell": {"a": 3.937, "b": 4.075, "c": 10.745}, "sites": [["Au", "1a", 0, 0, 0], ["Au", "1b", 0, 0.5, 0.1967], ["Au", "1c", 0.5, 0, 0.5089], ["Au", "1d", 0.5, 0.5, 0.6971], ["In", "1a", 0, 0, 0.7376], ["In", "1b", 0, 0.5, 0.457], ["In", "1c", 0.5, 0, 0.248], ["Sb", "1d", 0.5, 0.5, 0.9562]], "relaxed_in": "r²SCAN", "starting_structure": "a calculated one, made by putting other elements into a structure from the Materials Project or the Crystallography Open Database and relaxing it with the learned potential PET-OMat"}, "ground_state": {"method": "r²SCAN", "program": "dft", "energy_above_hull_meV_per_atom": 34, "magnetic_order": "none"}, "notes_on_the_results": {"notes": ["At Sb, a coarser mesh of k-points changes the quadrupole coupling by 0.38 mm/s.", "By Löwdin's projections, Sb's valence shell holds 1.82 s and 3.32 p electrons, of which the p orbital along the axis of Vzz holds 1.14 electrons, and the two across it 1.09 each on average. These counts move charge from anions to cations, so they compare only between sites with like neighbours, and to about 0.03 electron. In our tests an imbalance of under 0.2 electron followed the gradient poorly. In a few test crystals an s electron was worth about −19 mm/s of shift, and a p electron +1."]}, "run_times": {"this_property": ["r²SCAN single point with electric field gradients, 2 runs (8 atoms): 22 s (1,056 k-points) and 37 s (2,200 k-points) on 16 vCPUs (AMD EPYC).", "r²SCAN single point (8 atoms, 528 k-points): 42 s on 4 vCPUs (AMD EPYC).", "Together these used 19 vCPU-minutes."]}}